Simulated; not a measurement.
{"formula": "C16H14IN3O2", "space_group": "P1", "property": "relaxed structure and formation energy", "method": {"name": "r²SCAN+rVV10", "program": "dft", "known_error": "On molecular and organic crystals with hydrogen in our tests, none with a Hubbard U, it put 14 formation energies 0.1 eV per atom below their measured enthalpies, and made volumes 5% too small, on average. Its competing phases and elements may have used any of our builds. Put on one zero, their energies agreed within 0.13 meV per atom in nine of ten, but about one magnetic run in fifty ended in another state."}, "notes": ["The values with spin–orbit coupling rest on a further run, with no atom moved. All the others leave it out.", "The hull is built from a list of measured and predicted phases of these elements, in the same method. Most of those were relaxed by a learned potential and then loosely by DFT, which in a few left the potential's cell as it was.", "The formation energy leaves out zero-point energy, which matters with so much hydrogen.", "The cohesive energy is relative to free atoms, and not to free molecules.", "An organic compound can lie far above the hull and still keep, since its bonds change only over high barriers.", "The groups are judged by their atoms' distances, and leave out bonds to metals.", "A label such as C1 counts that element's sites, in the structure's order.", "The formation energy is relative to graphite, H₂ molecules, O₂ molecules, N₂ molecules and solid I₂.", "Our list of phases has no other structure of this formula, so none was compared.", "In a crystal of molecules, the gap in r²SCAN+rVV10 was typically 35 to 45% narrower than by G₀W₀ in our tests."], "structure": {"cell": {"a": 3.988, "b": 7.234, "c": 12.838, "alpha": 95.1, "beta": 87.85, "gamma": 91.78}, "sites": [["C", "1a", 0, 0, 0], ["C", "1a", -0.0087, 0.0491, 0.8167], ["C", "1a", 0.1702, 0.1725, 0.018], ["C", "1a", 0.1596, 0.2192, 0.8348], ["C", "1a", 0.2501, 0.28, 0.9357], ["C", "1a", 0.3646, 0.1573, 0.2011], ["C", "1a", 0.4045, 0.2969, 0.2805], ["C", "1a", 0.4291, 0.4437, 0.4596], ["C", "1a", 0.5071, 0.2935, 0.3878], ["C", "1a", 0.5176, 0.4458, 0.5629], ["C", "1a", 0.6762, 0.1435, 0.4229], ["C", "1a", 0.6844, 0.2987, 0.5976], ["C", "1a", 0.7294, 0.7377, 0.0695], ["C", "1a", 0.7634, 0.1475, 0.5273], ["C", "1a", 0.9174, 0.8478, 0.3828], ["C", "1a", 0.9139, 0.9389, 0.8981], ["H", "1a", 0.1648, 0.8929, 0.4109], ["H", "1a", 0.2226, 0.3043, 0.7714], ["H", "1a", 0.2919, 0.5557, 0.4325], ["H", "1a", 0.385, 0.411, 0.952], ["H", "1a", 0.4054, 0.0111, 0.1963], ["H", "1a", 0.4917, 0.7639, 0.0346], ["H", "1a", 0.6822, 0.6914, 0.1469], ["H", "1a", 0.7534, 0.3002, 0.6784], ["H", "1a", 0.774, 0.7821, 0.4446], ["H", "1a", 0.7807, 0.8074, 0.8823], ["H", "1a", 0.8664, 0.6309, 0.0213], ["H", "1a", 0.8966, 0.0337, 0.5543], ["H", "1a", 0.9464, 0.7494, 0.3142], ["H", "1a", 0.9144, 0.0004, 0.7386], ["O", "1a", 0.7432, 1.0009, 0.3504], ["O", "1a", 0.9281, 0.9053, 0.0843], ["N", "1a", 0.2202, 0.4279, 0.1482], ["N", "1a", 0.2502, 0.2432, 0.1206], ["N", "1a", 0.3118, 0.4591, 0.2439], ["I", "1a", 0.3746, 0.6712, 0.6682]], "relaxed_in": "r²SCAN+rVV10", "before_relaxation": {"source": "a measured one from the Crystallography Open Database", "space_group": "P1", "cell": {"a": 4.119, "b": 7.3, "c": 13.126, "alpha": 95.67, "beta": 90.19, "gamma": 92.23}, "sites": [["C", "1a", 0, 0, 0], ["C", "1a", 0.018, 0.0481, 0.8207], ["C", "1a", 0.166, 0.1723, 0.0232], ["C", "1a", 0.187, 0.2152, 0.845], ["C", "1a", 0.259, 0.2773, 0.9453], ["C", "1a", 0.358, 0.1571, 0.2043], ["C", "1a", 0.3817, 0.2913, 0.2843], ["C", "1a", 0.42, 0.4381, 0.4612], ["C", "1a", 0.4856, 0.2886, 0.3898], ["C", "1a", 0.518, 0.4371, 0.5639], ["C", "1a", 0.658, 0.1386, 0.4249], ["C", "1a", 0.687, 0.294, 0.5955], ["C", "1a", 0.731, 0.7378, 0.0618], ["C", "1a", 0.75, 0.1464, 0.5271], ["C", "1a", 0.885, 0.8465, 0.3812], ["C", "1a", 0.934, 0.9416, 0.8983], ["H", "1a", 0.1031, 0.8856, 0.4008], ["H", "1a", 0.2517, 0.2858, 0.7929], ["H", "1a", 0.3123, 0.5379, 0.4407], ["H", "1a", 0.3705, 0.39, 0.9607], ["H", "1a", 0.4173, 0.0353, 0.2036], ["H", "1a", 0.535, 0.7596, 0.0256], ["H", "1a", 0.6759, 0.6924, 0.126], ["H", "1a", 0.7577, 0.2976, 0.663], ["H", "1a", 0.777, 0.7971, 0.4378], ["H", "1a", 0.8301, 0.827, 0.8819], ["H", "1a", 0.8534, 0.6484, 0.0215], ["H", "1a", 0.8576, 0.0482, 0.5497], ["H", "1a", 0.8888, 0.7534, 0.3242], ["H", "1a", 0.9619, 0.0081, 0.7532], ["O", "1a", 0.7143, 0.9998, 0.3526], ["O", "1a", 0.9195, 0.9056, 0.0799], ["N", "1a", 0.178, 0.4192, 0.1562], ["N", "1a", 0.231, 0.2396, 0.1259], ["N", "1a", 0.263, 0.4486, 0.2513], ["I", "1a", 0.3958, 0.6634, 0.6662]]}}, "values": {"formation_energy_eV_per_atom": -0.039, "energy_above_hull_meV_per_atom": 306, "cohesive_energy_eV_per_atom": 4.97, "band_gap_eV": 3.19, "gap_is_direct": false, "least_direct_gap_eV": 3.22, "density_g_per_cm3": 1.84, "volume_Å3_per_atom": 10.23, "magnetic_order": "none", "formation_energy_with_spin_orbit_eV_per_atom": -0.039, "band_gap_with_spin_orbit_eV": 3.17, "least_direct_gap_with_spin_orbit_eV": 3.19, "covalent_groups_of_non_metals_per_formula_unit": {"C16H14IN3O2": 1}, "dimensions_of_bonding": 0, "is_polar": true, "nearest_neighbours_Å": {"C–H": 1.07, "N–N": 1.29, "C–N": 1.35, "C–O": 1.35, "C–C": 1.38, "C–I": 2.1}, "neighbours": {"C1 and C11": "1 O at 1.35 Å and 2 C at 1.39 to 1.41 Å", "C2, C4, C5, C8, C12, C14 and C16": "1 H at 1.08 Å and 2 C at 1.38 to 1.40 Å (C–C–C 119 to 121°)", "C3 and C7": "2 C at 1.38 to 1.45 Å and 1 N at 1.37 to 1.41 Å", "C6": "1 H at 1.07 Å, 1 N at 1.35 Å and 1 C at 1.38 Å (N–C–C 105°)", "C9": "3 C (1 at 1.40, 1 at 1.41 and 1 at 1.45 Å)", "C10": "2 C at 1.38 and 1.39 Å (121° apart) and 1 I at 2.10 Å", "C13 and C15": "3 H at 1.08 to 1.09 Å and 1 O at 1.43 Å", "H1, H2, H3, H4, H5, H6, H7, H8, H9, H10, H11, H12, H13 and H14": "1 C at 1.07 to 1.09 Å", "O1 and O2": "2 C at 1.35 to 1.43 Å (118° apart)", "N1": "2 N at 1.29 and 1.36 Å (107° apart)", "N2": "2 C at 1.35 and 1.41 Å and 1 N at 1.36 Å", "N3": "1 N at 1.29 Å and 1 C at 1.37 Å (N–N–C 110°)", "I": "1 C at 2.10 Å"}, "lowest_mixture_of_other_formulas": [{"formula": "C", "share_of_atoms": 0.444}, {"formula": "NH3·H2O", "space_group": "Pbca", "share_of_atoms": 0.389, "formation_energy_eV_per_atom": -0.675}, {"formula": "NH4I", "space_group": "P4/nmm", "share_of_atoms": 0.167, "formation_energy_eV_per_atom": -0.499, "structure_is_from": "the Materials Project"}], "energy_above_that_mixture_meV_per_atom": 306}, "measured": ["Measured at an unlisted temperature: a = 4.119 Å, b = 7.300 Å, c = 13.126 Å, α = 95.67°, β = 90.19° and γ = 92.23° (Zhu et al., Crystal Growth & Design, 2009; COD 4509674). The relaxed volume is 6.1% smaller. In the measured cell, the relaxed fractional coordinates put every atom but H within 0.20 Å of its measured place, and every H within 0.33 Å. A measured place of H is often rough, above all where it was found with X-rays, which hardly see H and put it too near the atom that it is bonded to.", "Measured: volume 10.90 Å³/atom (293 K, diffraction)."], "notes_on_the_results": {"notes": ["DFT reaches this structure both by itself and after a learned potential has taken the relaxation's first steps. No distortion of lower symmetry was looked for, except any that an order of spins or orbitals brings, so the crystal may be unstable against one.", "Its volume ends 6% smaller than in the measured structure from which it began. The calculation leaves out thermal and zero-point expansion.", "The strongest bonds, judged by their lengths, form separate C₁₆H₁₄O₂N₃I groups, and the shortest contact between those is H–H at 2.25 Å. Between atoms other than H it is C–N at 3.18 Å.", "No moments survive from a start with parallel spins.", "The band gap is indirect, from the zone-boundary point k = (0, 0, 0.5) to the zone-boundary point k = (0.5, −0.5, 0.5). The least direct gap lies at a point near k = (−0.04, 0.14, 0.31). Here k is in the reciprocal axes of the conventional cell."]}, "run_times": {"relaxation_and_ground_state": ["The learned potential PET-MAD, first guess at the structure, which DFT may not use (36 atoms): 44 s on 4 vCPUs (AMD EPYC).", "r²SCAN+rVV10 single point, 3 runs (36 atoms): from 7 s (20 k-points) to 14 s (24 k-points, spin-polarised) on 16 vCPUs (AMD EPYC), summing to 33 s.", "r²SCAN+rVV10 relaxation, 4 runs (36 atoms): from 11 s (30 k-points, 2 steps) to 29 s (24 k-points, 14 steps) on 16 vCPUs (AMD EPYC), summing to 84 s.", "r²SCAN+rVV10 single point with band energies, 3 runs (36 atoms, 30 k-points): from 9 s (bands at 53 k-points) to 21 s (bands at 103 k-points) on 16 vCPUs (AMD EPYC), summing to 41 s.", "r²SCAN+rVV10+SOC single point with band energies (36 atoms, 20 k-points, bands at 14 k-points): 31 s on 16 vCPUs (AMD EPYC).", "Together these used 53 vCPU-minutes."]}}